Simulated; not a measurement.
{"formula": "CoPdSb6", "space_group": "C2/m", "property": "Mössbauer parameters", "of": {"nucleus": "121Sb"}, "method": {"name": "r²SCAN+rVV10", "program": "dft", "known_error": "In our tests its isomer shifts missed 16 measured ones by 0.5 mm/s on average, and its quadrupole couplings missed 83 measured ones of various elements, three of them Sb's, by 10% in the median."}, "notes": ["The parameters are for atoms at rest. Velocities are for the γ ray of 37.13 keV. The coupling is eQVzz, for the ground level's tabulated quadrupole moment Q of −543 mb (Stone, IAEA, INDC(NDS)-0833, 2021). A site's number counts its element's sites in the structure's order.", "The hyperfine field rests on the calculated magnetic order, leaves out its orbital and dipolar parts, and isn't given as a value. At Sb in Pd₂MnSb it was 15% too large (Phys. Rev. C 13, OSTI 7362589).", "The isomer shift is against InSb, from the density at the nucleus by a straight line that is fitted to the measured shifts of 16 sites. In our tests that line put InSb itself at +0.47 mm/s, and not at zero. How well it ranks similar crystals hasn't been tested.", "Spin–orbit coupling is left out, which can move the gradients at and beside Sb. In our tests it moved some heavy elements' by next to nothing, and Bi's in Bi₂Se₃ by over half.", "The gradients are those of the magnetic state, whose order, uneven filling of the orbitals or slight distortion can give a site a gradient or an asymmetry that the structure's symmetry forbids.", "The remaining notes are on the crystal's structure and ground state.", "r²SCAN puts the magnetic metals Cr, Fe and Co too low in energy beside many of their compounds, so one that has been made can seem unstable, most of all where that element is among its competing phases."], "caution": "The crystal's structure or ground state is in some doubt; see the notes after the results.", "values": {"sites": {"Sb1": {"isomer_shift_mm_per_s": -1.39, "quadrupole_coupling_mm_per_s": -3.48, "Vzz_1e21_V_per_m2": 7.95, "asymmetry": 0.57, "Vzz_axis": "at 88° to its shortest bond (to Pd)", "contact_hyperfine_field_T": null}, "Sb2": {"isomer_shift_mm_per_s": -0.87, "quadrupole_coupling_mm_per_s": 8.02, "Vzz_1e21_V_per_m2": -18.3, "asymmetry": 0.51, "Vzz_axis": "along b", "contact_hyperfine_field_T": null}, "Sb3": {"isomer_shift_mm_per_s": -1.1, "quadrupole_coupling_mm_per_s": 6.15, "Vzz_1e21_V_per_m2": -14.0, "asymmetry": 0.6, "Vzz_axis": "towards a neighbouring Co", "contact_hyperfine_field_T": null}, "Sb4": {"isomer_shift_mm_per_s": -1.12, "quadrupole_coupling_mm_per_s": 5.88, "Vzz_1e21_V_per_m2": -13.4, "asymmetry": 0.66, "Vzz_axis": "at 14° to its shortest bond (to Co)", "contact_hyperfine_field_T": null}}, "mean_isomer_shift_mm_per_s": -1.12}, "structure": {"cell": {"a": 13.007, "b": 9.226, "c": 9.25, "beta": 134.69}, "sites": [["Co", "4e", 0.25, 0.25, 0], ["Pd", "4f", 0.25, 0.25, 0.5], ["Sb", "4i", 0.1512, 0, 0.3039], ["Sb", "4i", 0.1702, 0, 0.0114], ["Sb", "8j", 0.0089, 0.3437, 0.8481], ["Sb", "8j", 0.1559, 0.1611, 0.666]], "relaxed_in": "r²SCAN+rVV10", "starting_structure": "a calculated one from the Alexandria database"}, "ground_state": {"method": "r²SCAN+rVV10", "program": "dft", "energy_above_hull_meV_per_atom": 31, "magnetic_order": "ferromagnetic", "kind_of_order_is_decided_in_this_method": false}, "notes_on_the_results": {"notes": ["At Sb1 the calculation gives a contact hyperfine field of +0.6 T, counted as positive along the crystal's net spin moment.", "At Sb2 the calculation gives a contact hyperfine field of +17.5 T, counted as positive along the crystal's net spin moment.", "At Sb3 the calculation gives a contact hyperfine field of +13.2 T, counted as positive along the crystal's net spin moment.", "At Sb4 the calculation gives a contact hyperfine field of +13.2 T, counted as positive along the crystal's net spin moment.", "By Löwdin's projections, Sb2's valence shell holds 1.72 s and 3.28 p electrons, of which the p orbital along the axis of Vzz holds 1.21 electrons, and the two across it 1.04 each on average; Sb3's valence shell holds 1.72 s and 3.27 p electrons, of which the p orbital along the axis of Vzz holds 1.18 electrons, and the two across it 1.05 each on average; Sb4's valence shell holds 1.73 s and 3.27 p electrons, of which the p orbital along the axis of Vzz holds 1.18 electrons, and the two across it 1.05 each on average. These counts move charge from anions to cations, so they compare only between sites with like neighbours, and to about 0.03 electron. In our tests an imbalance of under 0.2 electron followed the gradient poorly. In a few test crystals an s electron was worth about −19 mm/s of shift, and a p electron +1.", "The remaining notes are on the crystal's structure and ground state.", "The magnetic order is undecided, since the lowest states are too close to rank with confidence. DFT often gives a metal weak moments that the real one lacks, so this one's may not be real."]}, "run_times": {"this_property": ["r²SCAN+rVV10 single point with electric field gradients, 2 runs (16 atoms, spin-polarised): 3.4 min (252 k-points) and 3.5 min (500 k-points) on 16 vCPUs.", "r²SCAN+rVV10 single point (16 atoms, 252 k-points, spin-polarised): 4.2 min on 16 vCPUs (Intel Xeon).", "Together these used 3.0 vCPU-hours."]}}